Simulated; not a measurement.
{"formula": "YbP", "space_group": "Fm-3m", "property": "relaxed structure and ground state", "method": {"name": "LDA", "program": "dft", "in_general": "The crystal is relaxed with density functional theory in a plane-wave PAW code, using LDA, the local density approximation, with spin. DFT starts from a learned potential's guess (PET-MAD or PET-OMat) where that lies near the starting structure, and from the starting structure too where the guess goes far. A few collinear magnetic orders are tried wherever a moment survives, and the relaxation keeps the starting symmetry unless such an order lowers it. All this is at 0 K, for perfectly ordered crystals, without zero-point energy, spin–orbit coupling, a Hubbard U or long-range dispersion forces.", "caveats": ["Its PAW files were made for PBE, and in tests two programs' LDA formation energies typically differed by 0.01 eV per atom, and by 0.02 in oxides."]}, "notes": ["Yb's 4f electrons are in the valence. Functionals often place such levels poorly, and we haven't tested LDA on them."], "structure": {"cell": {"a": 5.45}, "sites": [["Yb", "4a", 0, 0, 0], ["P", "4b", 0.5, 0.5, 0.5]], "relaxed_in": "LDA", "starting_structure": "a calculated one from the Materials Project", "before_relaxation": {"space_group": "Fm-3m", "cell": {"a": 5.8}, "sites": [["Yb", "4a", 0, 0, 0], ["P", "4b", 0.5, 0.5, 0.5]]}}, "values": {"volume_Å3_per_atom": 20.24, "density_g_per_cm3": 8.37, "formation_energy_eV_per_atom": -1.289, "band_gap_eV": 0.0, "magnetic_order": "none"}, "notes_on_the_results": {"notes": ["Relaxed YbP: space group Fm-3m, 2 atoms in the primitive cell, 20.24 Å³ per atom, 8.37 g/cm³", "Neighbours: Yb has 6 P at 2.73 Å [YbP₆ octahedron]. P has 6 Yb at 2.73 Å. The shortest Yb–Yb distance is 3.85 Å.", "Formation energy: −1.289 eV per atom, from fcc Yb (space group Fm-3m) and black P (space group Cmce; measured enthalpies usually start from red P or else from white P, which lies higher).", "Magnetism: no moments. No lower state came from starting with parallel or opposed spins.", "Band gap (LDA): none, so it is a metal. The density of states at the Fermi level, averaged over about 0.1 eV, is 1.44 per eV per atom."]}, "run_times": {"this_calculation": ["LDA single point, 8 runs: from 1 s (2 atoms, 12×12×12 k-mesh, light settings) to 21 s (4 atoms, 864 k-points, spin-polarised, light settings) on 4 vCPUs, summing to 58 s.", "LDA relaxation, 2 runs (2 atoms): 5 s (12×12×12 k-mesh, 5 steps) and 16 s (17×17×17 k-mesh, 4 steps) on 4 vCPUs.", "LDA single point with band energies (2 atoms, 10×10×10 k-mesh, bands at 177 k-points): 2 s on 4 vCPUs (AMD EPYC).", "Together these used 5.4 vCPU-minutes."]}}